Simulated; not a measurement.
{"formula": "Ba5Ru2O9(O2)", "space_group": "C2/c", "property": "magnetic ordering temperature, exchange couplings and magnons", "method": {"name": "r²SCAN linear response, with a classical Monte Carlo", "program": "The DFT code and UppASD 6.0.2"}, "notes": ["These values belong to the calculated collinear order, which may well not be the real one, and another order would have others.", "The spins are turned slightly, with all the electrons free to relax, and the energy is mapped on E = −Σ J e·e over pairs of unit vectors, so a positive J favours parallel spins.", "The model leaves out anisotropy, which can hold a collinear order against a small gain.", "The Curie–Weiss temperature is much rougher than an ordering temperature, and can have the wrong sign where couplings compete.", "A coupling's neighbours are the number of such pairs that an atom of its first site has, on average.", "With the same couplings, quantum spins S would have mean-field and Curie–Weiss temperatures (S + 1)/S times as large as these classical ones.", "An element's sites are numbered as they come in the structure.", "The remaining notes are on the crystal's structure and ground state.", "r²SCAN can choose the wrong magnetic order, or give one to a crystal that really has none."], "caution": "Some of these results are doubtful; see the notes after them.", "structure": {"cell": {"a": 5.982, "b": 10.311, "c": 18.093, "beta": 91}, "sites": [["Ba", "4e", 0, 0.1645, 0.25], ["Ba", "8f", -0.001, 0.4995, 0.3613], ["Ba", "8f", 0.0061, 0.165, 0.4833], ["Ru", "8f", 0.0051, 0.1677, 0.6739], ["O", "4e", 0, 0.6837, 0.25], ["O", "8f", 0.0091, 0.011, 0.6206], ["O", "8f", 0.1073, 0.4637, 0.5001], ["O", "8f", 0.2209, 0.2435, 0.8872], ["O", "8f", 0.2214, 0.0955, 0.7526], ["O", "8f", 0.2413, 0.2445, 0.6219]], "relaxed_in": "r²SCAN", "starting_structure": "a calculated one from the Alexandria database"}, "values": {"neel_temperature_K": null, "mean_field_temperature_K": null, "curie_weiss_temperature_K": -155, "model_keeps_the_order": false, "magnon_bandwidth_meV": null, "mean_spins_with_what_they_induce_μB": {"Ru": 2.89}, "chief_couplings": [{"pair": "Ru–Ru", "distance_Å": 2.76, "neighbours": 1, "spins": "opposed", "J_meV": -28.6}, {"pair": "Ru–Ru", "distance_Å": 5.96, "neighbours": 4, "spins": "half opposed", "J_meV": -1.7}, {"pair": "Ru–Ru", "distance_Å": 5.98, "neighbours": 2, "spins": "opposed", "J_meV": -1.8}, {"pair": "Ru–Ru", "distance_Å": 7.15, "neighbours": 1, "spins": "half opposed", "J_meV": -0.43}]}, "ground_state": {"method": "r²SCAN", "program": "dft", "energy_above_hull_meV_per_atom": 0, "magnetic_order": "antiferromagnetic"}, "notes_on_the_results": {"notes": ["The state that began with all its spins parallel has moments of quite other sizes, and lies 264 meV per spin above this order in r²SCAN, which is far more than in the model. So its spins don't follow the model, and none of these values can be relied on.", "In this calculation it is an insulator. The moments on O2 (0.25 μB), O4 (0.22 μB) and O6 (0.25 μB) count as induced, and not as spins. Induced moments are by Hirshfeld's partitioning.", "All of one atom's couplings add up to: Ru +32.2 meV. In such a sum each counts as positive where it favours this order. The model fades them out between 7 and 14 Å, and each sum is of the faded ones, though the chief couplings are given whole. In the model, parallel spins lie 36 meV per spin above this order, with the structure held.", "Cooled in UppASD, the model ends in a spiral or canted state, 1.0 meV per spin below this order. That gain is 5.9% of the cooled state's energy. In that state the Ru–Ru pairs at 5.96 Å that are parallel in this order have a mean cosine of −0.50, and the Ru–Ru pairs at 5.98 Å that are opposed in this order have a mean cosine of −0.50.", "In a classical Monte Carlo (UppASD) the cooled state orders at 19 K, against 132 K in mean field. Since that state isn't the collinear order that was calculated, neither of its temperatures is given as a value. Couplings from small turns may not hold so far from the calculated order, so they suggest only that turning some spins would lower it.", "The response is on a k-mesh of 20 points, with a smearing of 0.05 eV.", "The remaining notes are on the crystal's structure and ground state.", "Against the structure on which the magnetic orders were first compared, the lowest one's relaxation strains the crystal by up to 1.6% and shifts atoms by up to 0.11 Å.", "Without a U, the gap in r²SCAN of a compound with moments on an open d shell can be several times too narrow.", "The ground state leaves out spin–orbit coupling, which is strong on Ru, and can change or remove the moments, and with them the order and any gap."]}, "run_times": {"this_property": ["r²SCAN single point (72 atoms, 18 k-points, spin-polarised, light settings): 30 s on 16 vCPUs (AMD EPYC).", "r²SCAN single point with exchange couplings (72 atoms, 20 k-points, spin-polarised): 14 min on 16 vCPUs (Intel Xeon).", "UppASD, classical Heisenberg Monte Carlo temperature scan with the model's ground state (8 spins and 340 couplings per cell, supercells of some thousands of spins): 4.2 min on 2 vCPUs (AMD EPYC).", "Together these used 4.1 vCPU-hours."]}}